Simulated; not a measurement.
{"material": "amorphous SiO₂/largely crystalline HfO₂ with an oxide layer of 50% Ag and 50% Sr, at 10.9×10¹⁴ cations/cm²", "family": "thinner and thicker dipole layers between amorphous silica and largely crystalline hafnia", "design": {"dopant": "Ag", "codopant": "Sr", "share": 50, "cations": 12}, "added_cations_1e14_per_cm2": {"Ag": 5.44, "Sr": 5.44}, "method": "Learned potentials made this structure. NEP89 quenched the two films, and PET-MAD relaxed them, and then, with every mass set to 25 u, melted the middle of the stack at 5000 K, held it at 3200 K for 4.5 ps, cooled it to 1400 K in 9 ps and then to 100 K, and relaxed it. r²SCAN at 500 eV (PAW, Γ point, dipole correction) then relaxed it for up to 12 steps, towards 0.12 eV/Å. Atoms tagged 0 stayed where the potentials put them, and those tagged 2 moved as one body. The undoped stacks' and crystalline oxides' values were calculated beforehand in the DFT code, with the same PAW files. A threshold shift is the vacuum step of a blank, which is the same stack with a layer of HfO₂, less this stack's. The blank's layer has as many cations as this one. What HSE06 adds to the blank is taken from a blank with eight. No cell was tested for whether bonds still join the silica to the hafnia.", "check_against_measurements": "At this dose the method failed its check. With La, Al and Y, mean shifts from the blank were 0.37 V off, where predicting no shift gives 0.29, though the three came out in the measured order. From the stack with no layer, which wasn't the check's zero, they were 0.20 V off. The measured values were interpolated or scaled from other doses, and the other elements and quantities are unchecked at this one. No measured shift was compared for Ag. Measured with Sr alone, in other stacks: the most negative of five caps of unknown dose (Kirsch et al., Applied Physics Letters, 2008), whose shifts were 0.25 to 0.6 V in size (Sivasubramani et al., VLSI Symposium 2007).", "limits": "There is no silicon channel, gate metal or fixed charge, and the layer was put at the interface by hand. The potentials have no explicit long-range electrostatics. PET-MAD's energies favour large dipoles more than r²SCAN's do, so it probably exaggerates differences between layers. The slab's free faces can set its gap. The melt's height is fixed by an assumed volume for each oxide, which the added thickness mostly repeats.", "note": "This is one small glass. Its step scatters from glass to glass by 0.6 to 1.2 V, depending on the layer, so only the mean of many is a prediction. A state's shares are as the DFT code divides it among the atoms, and another division would give other shares.", "zero_of_the_shifts": "The blank only adds HfO₂ to HfO₂, which should shift nothing, yet its vacuum step lies 0.41 ± 0.05 V from that of the stack with no layer, for an unknown cause. So the zero of these shifts is unsure by about that much, and those from the blank were mostly more negative than the measured ones.", "threshold_shift_of_all_cells_V": {"mean": -1.502, "standard_error": 0.084, "cells": 121, "mean_from_the_stack_with_no_layer": -1.075}, "r2SCAN": {"vacuum_step_hafnia_less_silica_eV": 0.713, "slab_gap_eV": 2.424, "highest_filled_state_shares": {"O": 0.37, "Si": 0.01, "Hf": 0.01, "Ag": 0.6, "Sr": 0.01}, "lowest_empty_state_shares": {"O": 0.41, "Si": 0.02, "Hf": 0.02, "Ag": 0.51, "Sr": 0.04}, "threshold_shift_V": -2.737, "largest_force_left_eV_per_angstrom": 0.425, "dopants": {"Ag": {"effective_coordination_number": 2.02, "oxygen_bond_angstrom": 2.127, "share_of_its_oxygens_on_Si": 0.43, "share_of_its_oxygens_on_Hf": 0.29}, "Sr": {"effective_coordination_number": 5.12, "oxygen_bond_angstrom": 2.5, "share_of_its_oxygens_on_Si": 0.3, "share_of_its_oxygens_on_Hf": 0.63}}, "Si_O_Si_bridges": 46, "oxygens_on_one_Si": 5, "O_O_bonds": 0}, "structure_from_the_learned_potentials": {"cell_angstrom": [10.5, 10.5, 30.0], "elements": "O Si Si Si O O O Si O O O O O O O Si O O Si Si O O Si O O Si O O Si O Si O Si O Si O O O Si O O O O O Si Si O O O Si O O O O Si O O Si O O O O O Si O Si O Si Si Si O O O O O Hf O Hf O O Hf Hf Hf Hf Hf O O O Hf O O O O Hf O Hf O O O O O O O O O O O O O Hf O Hf Hf O Hf Hf O O O O Hf Hf O O O Hf O O Hf O Hf Hf Hf O O O Hf O O O O Hf O O O Ag O Sr O Ag O O Sr Ag Ag O Ag Ag O Sr O Sr Sr Sr O", "tags": "111010100110101011000100100011101000011111101111011010101000010100111010111121111111212121222221221212221222122122211111211122211122221122122121111111111111111111111", "positions_angstrom": [[0.91, 7.516, 13.162], [6.417, 9.262, 10.509], [1.965, 6.889, 12.132], [6.634, 8.382, 7.452], [5.343, 0.279, 10.442], [3.826, 2.789, 8.766], [7.622, 10.346, 11.048], [9.465, 2.589, 8.219], [0.504, 2.255, 7.755], [7.153, 7.903, 11.195], [1.581, 7.243, 10.495], [0.215, 10.23, 7.713], [4.91, 8.467, 10.807], [9.564, 5.928, 6.032], [3.143, 9.685, 12.305], [0.152, 10.073, 6.077], [0.387, 2.978, 11.73], [6.225, 2.802, 10.429], [8.408, 1.641, 5.782], [4.251, 2.934, 7.227], [5.741, 6.997, 7.453], [3.506, 7.156, 12.503], [5.97, 5.375, 7.374], [7.142, 5.053, 6.31], [6.749, 5.154, 11.504], [5.689, 0.572, 6.044], [8.088, 7.968, 6.908], [10.138, 7.206, 8.342], [10.494, 1.661, 10.855], [8.464, 6.305, 12.94], [6.01, 4.41, 10.319], [8.391, 1.663, 7.417], [3.465, 3.445, 10.166], [6.766, 9.087, 8.894], [2.854, 0.858, 6.09], [1.548, 0.157, 5.418], [4.211, 0.313, 5.374], [1.228, 0.952, 9.949], [0.028, 6.902, 9.913], [5.757, 1.802, 12.774], [4.406, 4.714, 10.476], [8.722, 8.99, 13.035], [1.951, 3.922, 9.976], [4.683, 4.481, 6.927], [8.471, 7.678, 12.041], [7.005, 2.187, 13.759], [6.161, 5.701, 14.143], [9.403, 2.205, 9.789], [3.076, 2.492, 6.165], [5.342, 1.685, 11.219], [10.319, 5.315, 10.3], [6.43, 4.784, 8.81], [9.637, 7.761, 10.908], [9.149, 4.119, 7.823], [7.22, 5.199, 13.06], [2.651, 0.53, 7.7], [6.557, 1.925, 15.268], [9.586, 7.378, 6.809], [9.504, 0.503, 5.384], [8.792, 3.213, 5.384], [6.974, 1.133, 5.194], [3.756, 2.24, 11.221], [6.045, 9.573, 6.539], [4.383, 8.596, 12.408], [5.433, 1.809, 7.081], [8.686, 4.574, 6.329], [10.053, 0.483, 11.822], [8.587, 10.455, 12.309], [0.887, 4.39, 11.082], [1.196, 0.878, 8.334], [8.128, 1.027, 13.424], [10.424, 8.464, 5.912], [6.411, 5.181, 19.965], [2.844, 0.147, 19.569], [10.45, 9.435, 19.751], [4.193, 8.707, 17.348], [10.148, 1.248, 22.991], [2.98, 3.47, 20.468], [4.904, 7.677, 21.174], [5.321, 8.15, 15.868], [4.818, 1.071, 19.247], [10.278, 3.698, 20.299], [10.208, 7.468, 20.482], [6.671, 8.911, 20.613], [6.648, 5.027, 24.38], [10.454, 5.087, 16.444], [4.899, 8.979, 24.744], [1.391, 3.721, 19.056], [4.899, 7.611, 23.274], [2.225, 2.014, 15.333], [3.143, 3.776, 22.794], [6.647, 6.494, 22.985], [10.151, 3.776, 22.797], [10.147, 5.025, 24.382], [3.145, 1.247, 22.988], [8.896, 5.65, 17.479], [4.894, 3.729, 24.744], [1.4, 8.975, 24.746], [4.63, 6.191, 17.44], [10.146, 6.495, 22.989], [3.674, 2.616, 18.783], [1.399, 3.728, 24.756], [1.396, 0.918, 24.806], [8.397, 0.922, 24.805], [3.416, 5.31, 20.067], [8.394, 6.173, 24.803], [6.654, 3.774, 22.796], [4.898, 0.92, 24.798], [10.034, 7.036, 18.526], [4.898, 2.36, 23.273], [6.655, 9.024, 22.79], [9.698, 0.527, 20.603], [1.397, 7.61, 23.271], [1.396, 6.172, 24.803], [8.398, 7.612, 23.272], [6.199, 6.294, 16.069], [6.524, 2.151, 19.026], [6.055, 8.139, 18.861], [7.264, 4.715, 16.746], [1.553, 7.908, 21.197], [10.147, 10.272, 24.377], [3.207, 9.051, 20.657], [5.072, 10.189, 20.709], [4.899, 2.611, 21.093], [3.149, 6.496, 22.989], [6.65, 10.275, 24.375], [10.15, 9.024, 22.79], [8.563, 2.541, 21.177], [6.776, 3.382, 20.541], [8.315, 7.686, 21.138], [1.397, 2.363, 23.28], [8.399, 2.364, 23.278], [3.146, 10.272, 24.375], [8.402, 3.73, 24.755], [1.299, 2.434, 21.21], [1.677, 5.219, 12.246], [3.146, 5.024, 24.38], [6.651, 1.246, 22.986], [7.902, 10.418, 20.299], [4.899, 6.172, 24.806], [8.401, 8.978, 24.747], [4.977, 6.416, 19.454], [3.147, 9.024, 22.789], [7.954, 7.235, 16.452], [0.265, 5.556, 20.588], [0.266, 0.999, 15.223], [4.9, 0.063, 17.517], [1.704, 1.584, 17.916], [3.328, 7.864, 19.037], [2.749, 0.647, 13.768], [7.661, 3.652, 13.425], [8.843, 4.218, 18.955], [8.127, 2.315, 17.28], [1.798, 8.65, 14.773], [0.27, 6.213, 14.757], [10.029, 1.661, 19.094], [4.414, 2.012, 15.619], [1.836, 3.806, 14.212], [9.094, 0.262, 16.181], [10.26, 9.089, 17.349], [2.307, 9.036, 16.735], [7.056, 9.649, 15.18], [3.162, 9.702, 9.951], [1.865, 5.863, 18.181], [5.578, 9.021, 13.316]]}, "structure_after_r2SCAN": {"cell_angstrom": [10.5, 10.5, 30.0], "elements": "O Si Si Si O O O Si O O O O O O O Si O O Si Si O O Si O O Si O O Si O Si O Si O Si O O O Si O O O O O Si Si O O O Si O O O O Si O O Si O O O O O Si O Si O Si Si Si O O O O O Hf O Hf O O Hf Hf Hf Hf Hf O O O Hf O O O O Hf O Hf O O O O O O O O O O O O O Hf O Hf Hf O Hf Hf O O O O Hf Hf O O O Hf O O Hf O Hf Hf Hf O O O Hf O O O O Hf O O O Ag O Sr O Ag O O Sr Ag Ag O Ag Ag O Sr O Sr Sr Sr O", "tags": "111010100110101011000100100011101000011111101111011010101000010100111010111121111111212121222221221212221222122122211111211122211122221122122121111111111111111111111", "positions_angstrom": [[0.89, 7.602, 13.073], [6.392, 9.218, 10.517], [1.918, 6.862, 12.096], [6.634, 8.382, 7.452], [5.317, 0.226, 10.38], [3.826, 2.789, 8.766], [7.541, 10.3, 11.131], [9.465, 2.589, 8.219], [0.504, 2.255, 7.755], [7.13, 7.845, 11.184], [1.558, 7.227, 10.449], [0.215, 10.23, 7.713], [4.904, 8.431, 10.826], [9.564, 5.928, 6.032], [3.138, 9.619, 12.276], [0.152, 10.073, 6.077], [0.332, 2.934, 11.743], [6.212, 2.75, 10.377], [8.408, 1.641, 5.782], [4.251, 2.934, 7.227], [5.741, 6.997, 7.453], [3.468, 7.074, 12.46], [5.97, 5.375, 7.374], [7.142, 5.053, 6.31], [6.759, 5.078, 11.495], [5.689, 0.572, 6.044], [8.088, 7.968, 6.908], [10.138, 7.206, 8.342], [10.455, 1.621, 10.865], [8.465, 6.212, 12.919], [6.002, 4.358, 10.309], [8.391, 1.663, 7.417], [3.457, 3.403, 10.19], [6.766, 9.087, 8.894], [2.854, 0.858, 6.09], [1.548, 0.157, 5.418], [4.211, 0.313, 5.374], [1.209, 0.935, 9.948], [0.018, 6.84, 9.899], [5.783, 1.686, 12.718], [4.404, 4.671, 10.481], [8.71, 8.897, 13.027], [1.94, 3.855, 10.03], [4.683, 4.481, 6.927], [8.446, 7.603, 12.034], [6.983, 2.081, 13.752], [6.184, 5.608, 14.143], [9.385, 2.173, 9.775], [3.076, 2.492, 6.165], [5.341, 1.622, 11.175], [10.321, 5.246, 10.247], [6.43, 4.784, 8.81], [9.594, 7.663, 10.888], [9.149, 4.119, 7.823], [7.222, 5.097, 13.055], [2.651, 0.53, 7.7], [6.474, 1.808, 15.236], [9.586, 7.378, 6.809], [9.504, 0.503, 5.384], [8.792, 3.213, 5.384], [6.974, 1.133, 5.194], [3.763, 2.176, 11.204], [6.045, 9.573, 6.539], [4.34, 8.496, 12.417], [5.433, 1.809, 7.081], [8.686, 4.574, 6.329], [10.007, 0.402, 11.777], [8.566, 10.376, 12.354], [0.859, 4.347, 11.117], [1.196, 0.878, 8.334], [8.154, 0.967, 13.459], [10.424, 8.464, 5.912], [6.65, 4.734, 20.024], [3.272, -0.729, 19.185], [10.593, 9.024, 19.835], [3.921, 8.626, 17.463], [10.258, 0.718, 22.991], [3.088, 2.944, 20.495], [4.974, 7.125, 21.153], [5.072, 7.705, 16.128], [5.078, 0.563, 19.269], [10.393, 3.23, 20.227], [10.332, 7.022, 20.501], [6.781, 8.376, 20.626], [6.758, 4.497, 24.38], [10.595, 4.994, 16.297], [5.009, 8.449, 24.744], [1.523, 3.201, 19.036], [5.009, 7.081, 23.274], [2.136, 1.521, 15.519], [3.253, 3.246, 22.794], [6.758, 5.965, 22.985], [10.261, 3.246, 22.797], [10.257, 4.495, 24.383], [3.256, 0.717, 22.989], [8.995, 5.325, 17.417], [5.005, 3.2, 24.744], [1.51, 8.446, 24.746], [4.952, 5.234, 17.454], [10.257, 5.965, 22.99], [3.72, 1.916, 18.893], [1.51, 3.199, 24.756], [1.507, 0.388, 24.806], [8.508, 0.392, 24.805], [3.602, 4.747, 20.051], [8.504, 5.644, 24.803], [6.765, 3.244, 22.797], [5.009, 0.39, 24.798], [10.147, 6.646, 18.546], [5.008, 1.831, 23.273], [6.765, 8.494, 22.791], [9.71, 0.103, 20.576], [1.507, 7.08, 23.271], [1.506, 5.642, 24.804], [8.508, 7.082, 23.272], [6.234, 6.009, 16.13], [6.65, 1.787, 19.052], [6.217, 7.564, 18.919], [7.506, 4.404, 16.508], [1.716, 7.367, 21.161], [10.258, 9.742, 24.377], [3.41, 8.378, 20.644], [5.191, 9.683, 20.759], [5.01, 2.097, 21.111], [3.259, 5.966, 22.989], [6.76, 9.746, 24.376], [10.26, 8.495, 22.79], [8.663, 2.07, 21.145], [6.845, 2.938, 20.637], [8.437, 7.193, 21.139], [1.507, 1.833, 23.28], [8.51, 1.835, 23.278], [3.257, 9.742, 24.376], [8.513, 3.2, 24.755], [1.384, 1.893, 21.178], [1.583, 5.24, 12.238], [3.257, 4.494, 24.381], [6.761, 0.716, 22.986], [7.96, 9.889, 20.13], [5.009, 5.642, 24.806], [8.511, 8.449, 24.747], [5.151, 5.833, 19.334], [3.257, 8.494, 22.789], [7.975, 6.992, 16.63], [0.386, 5.08, 20.536], [0.107, 0.6, 15.306], [5.197, -0.262, 17.422], [1.76, 0.903, 17.993], [3.477, 7.23, 18.889], [2.691, 0.405, 13.841], [7.643, 3.546, 13.402], [9.106, 3.826, 18.764], [8.096, 2.032, 17.217], [1.611, 8.499, 14.848], [0.134, 6.168, 14.548], [10.061, 1.17, 19.033], [4.364, 1.744, 15.711], [1.072, 3.337, 15.466], [8.84, -0.06, 16.136], [9.756, 8.759, 17.469], [2.124, 9.031, 16.75], [6.683, 9.518, 15.38], [3.111, 9.646, 9.974], [1.917, 5.388, 18.283], [5.476, 8.863, 13.425]]}, "run_times": ["melt and quench of 2 cells with the learned potential PET-MAD, 64 runs (165 atoms): 2,866 to 7,043 s each on 4 vCPUs (AMD EPYC, Intel Xeon).", "r²SCAN relaxation, 124 runs (165 atoms): 115 to 1,288 s each on 16 vCPUs (AMD EPYC, Intel Xeon).", "HSE06 single point, 4 runs (165 atoms): 513 to 999 s each on 16 vCPUs (AMD EPYC, Intel Xeon)."]}